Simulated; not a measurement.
{"formula": "Hf2PdCu3Al2", "space_group": "P3m1", "property": "orbital make-up of the electronic states", "method": {"name": "r²SCAN, with Löwdin's projections of the states", "program": "our DFT code", "known_error": "In our tests on 61 crystals, our DFT code and VASP agreed within 0.05 eV on a centre and 1 point on a share nine times in ten, but another choice of orbitals often changes a share by 10 to 60% of itself, and typically moves a centre by 0.1 eV, or by 0.3 for an early metal's d and 0.7 for a metal's p."}, "notes": ["Our DFT code projects the states on free atoms' orbitals, made orthogonal by Löwdin's method, and our own script averages over energy, so counts and shares are approximate.", "A shell's centre is the mean energy of the middle 80% of its filled states, over all its element's atoms, and its marks are the means around their 10% and 90% points. Its count includes its share of the bonds, so a formally empty shell has one too.", "Energies are from the Fermi level, and states are counted down to −12 eV, or −17 for Hf 5d and Al 3p. A shell may have gaps between its marks, so its centre is a mean and needn't be a level. Weight in a distant band can pull a mark far out, and the centre too.", "Densities of states are of both spins, and are converged to about 5%, except beside narrow peaks and in dips. Those at the Fermi level are averaged over about 0.1 eV, so beside a steep edge they take in its tail.", "The rest of the states lies in shells that aren't named, such as most elements' outer s, or in no orbital, as between the atoms. Most metals' empty p shells aren't projected on, so their neighbours' counts and shares take in part of that weight.", "These states are calculated without spin–orbit coupling, which would split Hf 5d."], "values": {"filled_shells": {"Hf 5d": {"electrons_per_atom": 3.1, "centre_eV": -2.6, "lower_mark_eV": -5.9, "upper_mark_eV": -0.4}, "Pd 4d": {"electrons_per_atom": 9.2, "centre_eV": -4.21, "lower_mark_eV": -5.5, "upper_mark_eV": -2.6}, "Cu 3d": {"electrons_per_atom": 9.6, "centre_eV": -3.78, "lower_mark_eV": -4.8, "upper_mark_eV": -2.8}, "Al 3p": {"electrons_per_atom": 2.6, "centre_eV": -3.18, "lower_mark_eV": -6.5, "upper_mark_eV": -0.6}}, "states_at_the_fermi_level_per_eV_per_atom": 0.3, "mean_states_per_eV_per_atom_in_ranges_from_the_fermi_level": {"−1.5 to 0 eV": 0.5, "−0.3 to 0 eV": 0.37, "0 to 0.3 eV": 0.34, "0 to 1.5 eV": 0.3}, "shares_at_the_fermi_level_percent": {"Hf 5d": 51, "Al 3p": 21, "Cu 3d": 11, "Pd 4d": 6, "the rest": 11}, "states_at_the_fermi_level_per_eV_per_atom_of_its_element": {"Hf 5d": 0.6, "Pd 4d": 0.14, "Cu 3d": 0.088, "Al 3p": 0.25}}, "structure": {"cell": {"a": 4.215, "c": 8.049}, "sites": [["Hf", "1a", 0, 0, 0], ["Hf", "1b", "1/3", "2/3", 0.4936], ["Pd", "1a", 0, 0, 0.6604], ["Cu", "1a", 0, 0, 0.3294], ["Cu", "1b", "1/3", "2/3", 0.1573], ["Cu", "1b", "1/3", "2/3", 0.8366], ["Al", "1c", "2/3", "1/3", 0.2321], ["Al", "1c", "2/3", "1/3", 0.7635]], "relaxed_in": "r²SCAN", "starting_structure": "a calculated one from the Open Quantum Materials Database"}, "ground_state": {"method": "r²SCAN", "program": "our DFT code", "energy_above_hull_meV_per_atom": 27, "magnetic_order": "none"}, "notes_on_the_results": {"notes": ["Within 1.5 eV of the Fermi level the density of states, per eV and atom and averaged over about 0.1 eV, is highest (0.64) at −0.75 eV. Within 1.5 eV of the Fermi level it is lowest (0.21) at +1.05 eV."]}, "run_times": {"this_property": ["Our DFT code, r²SCAN single point with density of states (8 atoms, 500 k-points, 2,592-point k-mesh for the density of states): 33 s on 16 vCPUs (AMD EPYC)."]}}